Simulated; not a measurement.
{"fragment": "COH", "formula": "CHO", "face": "CoSi(100)", "about": "Part of a network of reactions for the thermal atomic layer deposition of CoSi on itself. The slab was cut from the crystal at rev-vdW-DF2's lattice (a = 4.419 Å), and is 7.5 Å thick, with its lowest 50% of atoms held and Co and Si outermost. In rev-vdW-DF2 it had the lowest surface energy, by only 1 to 3%, of 29 endings of 6 low-index faces that aren't polar, each in its smallest cell, at chemical potentials midway between those of the film's equilibria with its two neighbouring solids. In rev-vdW-DF2's tests of this slab with Cl, CO and an adatom, a finer k-mesh than the energies' moved an energy of adsorption by up to 0.008 eV (0.5%), a wider cell (where the site was the same) by 0.005 eV (0.3%), and more held layers by 0.01 eV (0.7%), where the percentages are of those energies' mean size. The clean slab has no moment in rev-vdW-DF2, but r²SCAN+rVV10 has a magnetic state that is 20 meV an atom lower, which isn't used.", "method": "Plane-wave PAW DFT. rev-vdW-DF2 made the structures and vibrations, from starts that learned potentials proposed, and r²SCAN+rVV10, optB88-vdW and RPBE are single points on those structures. optB88-vdW is close kin to rev-vdW-DF2, so their agreement shows little, and RPBE has no dispersion, so it binds large fragments too weakly. A star marks what is adsorbed. Each fragment is alone in its cell on a clean face, where a film that grows is crowded and rough. Energies are electronic, with no zero-point energy unless they say so. The slab is Co48Si48, with its lowest 48 atoms held, in a cell of 1.17 nm² by 22.5 Å, with a dipole correction. Its k-mesh is 2×2 shifted for structures and 3×3 for energies, which are extrapolated from a Gaussian smearing of 0.2 eV. Each energy had a search for lower electronic states. rev-vdW-DF2's also tested for a magnet, and the other methods have spin only where it found one. Free molecules and solids were relaxed in rev-vdW-DF2 too, in cells and meshes of their own, and each method has one cutoff for them and the slab. Atoms count as bonded within 1.22 times the sum of their covalent radii plus 0.1 Å, and hollows of different stacking aren't told apart. Wavenumbers are with the slab held still, so by the reduced mass the stretch of a bond to one of its atoms is too low, by up to about half where that atom is much the lighter.", "search": "The learned potential PET-MAD relaxed 40 starts, which were made by docking it at random sites. It then tried 16 changes to the lowest. Another learned potential relaxed 96 more starts. DFT relaxed 5 of the proposed structures.", "known_errors": ["Against 9 binding energies of H, O and small molecules on Ru, Rh and Ir, derived from measurements, the mean absolute error was 0.33 eV (29% of the mean size) in rev-vdW-DF2, 0.49 (43%) in r²SCAN+rVV10, 0.33 (29%) in optB88-vdW and 0.29 (25%) in RPBE. In rev-vdW-DF2, all of them were too strong. RPBE's error is mostly that of NH₃ and two alkanes, which it binds too weakly or not at all. In rev-vdW-DF2, 7 differences between them of over 0.2 eV (0.61 on average) were 25% off, and 100% had the right sign. So rev-vdW-DF2 missed our pass mark (0.2 eV and 25%, with differences under 50% off and 85% right in sign). Trends between faces are barely tested. No measured case had a halogen, a precursor or a large ligand, or was on Mo or a compound.", "A random 75 early fragments were searched again, about three times as hard and from another seed. In rev-vdW-DF2 that found a state over 0.1 eV lower (3% of a mean formation energy) in 6 of them, by at most 0.8 eV. The larger ones among them had had about 50 to 65 starts on PET-MAD, where later ones have 112."], "first_starts_that_became_something_else_on_PET-MAD": {"CO* + H*": 4}, "formation_energy_eV": {"reaction": "CH4(g) + H2O(g) → COH* + 2.5 H2(g)", "rev-vdW-DF2": 2.15, "r²SCAN+rVV10": 2.32, "optB88-vdW": 2.13, "RPBE": 2.68, "range": "0.55 eV, 24% of their mean size (0.19 eV without RPBE)", "signs": "agree"}, "in_rev-vdW-DF2": {"bonded": "C to 1 Co and 1 Si", "bonds_to_the_slab_Å": {"C1–Co(s)": [1.79], "C1–Si(s)": [1.87]}, "own_bonds_Å": {"C1–O2": 1.32, "O2–H3": 0.98}, "bader_charge_e": -0.73, "bader_charges_e": {"C1": -0.22, "O2": -1.07, "H3": 0.57}, "work_function_eV": {"clean": 4.79, "with_it": 4.52}, "d_band_centre_of_the_bonded_atoms_when_clean_eV": -1.05, "largest_move_of_a_slab_atom_Å": 0.24, "wavenumbers_cm-1": "42 183 382 406 580 591 1193 1298 3501", "poses_and_their_eV_above_it_on_the_structures_mesh": [["C to 1 Co and 1 Si", 0.0], ["C to 2 Co and 2 Si", 0.03], ["C to 2 Co and 2 Si", 0.06], ["C to 2 Co and 1 Si", 0.15]], "structure_Å": "C1 0.00 0.00 1.33; O2 -0.02 -0.01 2.66; H3 0.82 -0.40 2.99; Si(s) -1.26 0.69 0.13; Co(s) 1.12 -0.48 0.02"}, "run_times": ["a search for a fragment's poses with the learned potential PET-MAD (99 atoms): 514 s on 16 vCPUs (AMD EPYC).", "relaxations with a learned potential, and not DFT (99 atoms): 6 s on one shared H100.", "rev-vdW-DF2 relaxation of a slab, 6 runs (96 to 99 atoms): 26 to 254 s each on 16 vCPUs (AMD EPYC).", "rev-vdW-DF2 single point on a slab, with a search for lower electronic states, 4 runs (96 to 99 atoms): 20 to 709 s each on 16 vCPUs (AMD EPYC).", "r²SCAN+rVV10 single point on a slab, with a search for lower electronic states, 2 runs (96 to 99 atoms): 140 to 200 s each on 16 vCPUs (AMD EPYC).", "optB88-vdW single point on a slab, with a search for lower electronic states, 2 runs (96 to 99 atoms): 38 to 64 s each on 16 vCPUs (AMD EPYC).", "RPBE single point on a slab, with a search for lower electronic states, 2 runs (96 to 99 atoms): 33 to 62 s each on 16 vCPUs (AMD EPYC).", "rev-vdW-DF2 force constants of an adsorbate by finite differences in the DFT code (99 atoms): 333 s on 16 vCPUs (AMD EPYC)."]}